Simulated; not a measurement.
{"formula": "LaPdSi3", "space_group": "I4mm", "property": "electric field gradients and quadrupole couplings", "method": {"name": "r²SCAN", "program": "our DFT code", "known_error": "In our tests on 74 crystals, 83 quadrupole couplings of various elements lay typically 10% from the measured ones, and within 25% four times in five, though small ones can be far off."}, "notes": ["The gradients are for atoms at rest. Vzz is the tensor's principal value of largest size. A coupling is the size of eQVzz/h, for the isotope's tabulated quadrupole moment Q (Stone, IAEA, INDC(NDS)-0833, 2021). A site's number counts its element's sites in the structure's order.", "The gradient at Pd is what is left of large parts that cancel. In our repeats of gradients over 0.3 × 10²¹ V/m² that passed our other checks, our DFT code's and VASP's sizes differed by over a quarter at 3 of 36 sites of Pd and 12 of 55 of Pt."], "caution": "Some of these results are doubtful; see the notes after them.", "values": {"sites": {"La": {"Vzz_1e21_V_per_m2": 2.57, "asymmetry": 0.0, "Vzz_axis": "along c (towards a neighbouring Pd)", "isotope": "139La", "quadrupole_coupling_size_MHz": 12.8, "highest_NQR_line_MHz": 2.74}, "Pd": {"Vzz_1e21_V_per_m2": -0.98, "asymmetry": 0.0, "isotope": "105Pd", "quadrupole_coupling_size_MHz": 15.7, "highest_NQR_line_MHz": 4.71}, "Si1": {"Vzz_1e21_V_per_m2": -1.91, "asymmetry": 0.0}, "Si2": {"Vzz_1e21_V_per_m2": 3.58, "asymmetry": 0.68}}}, "structure": {"cell": {"a": 4.35, "c": 9.712}, "sites": [["La", "2a", 0, 0, 0], ["Pd", "2a", 0, 0, 0.3522], ["Si", "2a", 0, 0, 0.6046], ["Si", "4b", 0, 0.5, 0.2394]], "relaxed_in": "r²SCAN", "starting_structure": "a calculated one from the Open Quantum Materials Database"}, "ground_state": {"method": "r²SCAN", "program": "our DFT code", "energy_above_hull_meV_per_atom": 5, "magnetic_order": "none"}, "notes_on_the_results": {"notes": ["At Pd, Si1 and Si2, a coarser mesh of k-points may change the gradient by up to a quarter, or by 0.04 × 10²¹ V/m² where it is small."]}, "run_times": {"this_property": ["Our DFT code, r²SCAN single point with electric field gradients, 2 runs (5 atoms): 23 s (2,025 k-points) and 38 s (4,500 k-points) on 4 vCPUs (AMD EPYC)."]}}